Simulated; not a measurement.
{"formula": "Au3ScO6", "space_group": "P-1", "property": "point defect", "of": {"defect": "interstitial Au"}, "method": {"name": "HSE06 supercell at one k-point, with the atoms held where r²SCAN left them after a search in PBEsol, and corrected for its size", "program": "VASP 6.6.1, with our DFT code for the band gap and the permittivities, and pydefect 0.10.1 for the correction"}, "notes": ["Charges from +3 to −1 were calculated, in a supercell of 60 atoms whose images lie 9.6 Å apart. There, at one mean-value k-point, away from Γ, VASP relaxed 16 defect structures with PBEsol, and then, with r²SCAN, the best at each charge that the defect held. A relaxation stops, often at its first step in the second functional, once it is predicted to gain under 4 meV more in the first or 8 meV in the second, and that gain is counted. One that runs out of steps may have up to 50 meV left. The size correction (after Kumagai and Oba) uses a static permittivity of 9.4 to 12.9 by axis.", "Where Au has a partly filled d or f shell, its levels are less sure, since its structures and spins come from semilocal functionals, and a hybrid too can misplace such a shell.", "No charge more positive than +3 was calculated, though it may reach one, so a level may be missing. Each charge's spin was chosen at a k-point that splits degenerate levels, and in PBEsol unless another came close there, so a higher one may be the true one. Only its likeliest places were calculated, so a lower one may have been missed. Only the nearest neighbours are listed, so longer bonds may be left out.", "The remaining notes are on the crystal's structure and ground state.", "In our tests on compounds of Rh, Ir, Pd, Pt or Au with oxygen or a halogen, the gap in r²SCAN was typically 30 to 50% narrower than HSE06's, which may itself be too wide."], "caution": "Some of these results are doubtful; see the notes after them.", "values": {"host_band_gap_eV": 2.54, "stable_charges": [3, 2, 1, 0, -1], "further_charges_may_be_stable": true, "transition_levels": [{"charges": "+3/+2", "above_valence_band_eV": 0.53, "below_conduction_band_eV": 2.01}, {"charges": "+2/+1", "above_valence_band_eV": 0.88, "below_conduction_band_eV": 1.66}, {"charges": "+1/0", "above_valence_band_eV": 1.08, "below_conduction_band_eV": 1.46}, {"charges": "0/-1", "above_valence_band_eV": 1.85, "below_conduction_band_eV": 0.69}]}, "structure": {"cell": {"a": 4.367, "b": 5.727, "c": 5.832, "alpha": 67.9, "beta": 87.1, "gamma": 90.82}, "sites": [["Au", "1a", 0, 0, 0], ["Au", "1e", 0.5, 0.5, 0], ["Au", "1f", 0.5, 0, 0.5], ["Sc", "1g", 0, 0.5, 0.5], ["O", "2i", 0.1793, 0.1435, 0.6517], ["O", "2i", 0.2393, 0.6884, 0.154], ["O", "2i", 0.3172, 0.6549, 0.6745]], "relaxed_in": "r²SCAN", "starting_structure": "a guess, made by putting other elements into another crystal's structure, and relaxing or resizing it with learned potentials"}, "ground_state": {"method": "r²SCAN", "program": "our DFT code", "energy_above_hull_meV_per_atom": 0, "magnetic_order": "none"}, "notes_on_the_results": {"notes": ["VASP then ran HSE06 on five of the defect's structures and on the perfect cell, with the atoms held. Those are the states that were stable in r²SCAN or might become so, with any other spin that lay lowest in PBEsol but that neither of the two could hold, and the hybrid hasn't tested any other charge. The valence-band top is the perfect cell's highest level, moved by r²SCAN's step from its k-point to the true top, and the gap of 2.5 eV is HSE06's by our DFT code. These values leave out spin–orbit coupling, which narrows the ground state's gap by 0.02 eV.", "As the Fermi level rises through the gap, the defect's charge goes from +3 to +2, then +1, then 0, then −1. (+3/+2) lies 0.53 eV above the valence-band top and 2.01 eV below the conduction-band bottom. (+2/+1) lies 0.88 eV above the valence-band top and 1.66 eV below the conduction-band bottom. (+1/0) lies 1.08 eV above the valence-band top and 1.46 eV below the conduction-band bottom. (0/−1) lies 1.85 eV above the valence-band top and 0.69 eV below the conduction-band bottom.", "Counting from the valence-band top, the study from r²SCAN's energies, in the same gap, has (+3/+2) at 0.55 eV; (+2/+1) at 0.70 eV; (+1/0) at 1.03 eV; (0/−1) at 1.85 eV.", "At a charge of +3, it has 4 O at 1.98 to 2.10 Å. At a charge of +2, with one unpaired electron and 47% of the atoms' spin on one Au, it has 4 O at 2.01 to 2.39 Å. At a charge of +1, it has 3 O at 2.19 to 2.59 Å and 2 Au at 2.57 to 2.61 Å. At a charge of 0, with one unpaired electron and 49% of the atoms' spin on one Au, it has 2 O at 2.06 to 2.10 Å. At a charge of −1, with two unpaired electrons and 50% of the atoms' spin on two Au, it has 2 O at 2.06 Å.", "The charge +1 is stable by only 0.10 eV, which is within this method's error, so it may not be stable at all. HSE06 often makes so wide a gap too narrow, by a few tenths of an eV or, in the widest, by over 2 eV, so levels may lie further from one edge or both than is given, and one just inside the true gap may be missed."], "on_the_method": {"known_error": "This sort of defect wasn't checked systematically, but donors' levels deeper than 0.1 eV were 0.3 eV from measured ones on average, and anion vacancies' 0.5 eV."}}, "run_times": {"this_property": ["Our DFT code, r²SCAN single point (10 atoms, 72 k-points): 9 s on 4 vCPUs (AMD EPYC).", "Our DFT code, HSE06 single point with band energies (10 atoms, 120 k-points, bands at 4 k-points): 76 s on 16 vCPUs (AMD EPYC).", "Our DFT code, r²SCAN single point with band energies (10 atoms, 140 k-points, bands at 4 k-points): 14 s on 4 vCPUs (AMD EPYC).", "Our DFT code, r²SCAN DFPT Γ-point phonons, permittivity and Born charges with their ground state (10 atoms, 180 k-points, further k-points of its own for the field's response): 63 s on 16 vCPUs (AMD EPYC).", "pydefect, finite-size charge corrections, 23 runs: 2 to 3 s each on 4 vCPUs (AMD EPYC), summing to 47 s.", "Its runs, timed or not, include those on the perfect crystal, and the semilocal search for the defect's structures."]}}